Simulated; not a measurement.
{"material": "A free film of polar orthorhombic (Pca2₁) ZrO2 with (010) faces, 6 layers of cations thick, at its crystal's own lattice, with 2 × (O replaced by NH) on each face of the cell", "series": ["A free film of polar orthorhombic (Pca2₁) ZrO2 with (010) faces, 6 layers of cations thick, at its crystal's own lattice, with both faces ended alike. What changes is the ending.", "A free film of a compound in the phase polar orthorhombic (Pca2₁) with (010) faces, 6 layers of cations thick, at its crystal's own lattice, with 2 × (O replaced by NH) on each face of the cell. What changes is the compound.", "A free film of ZrO2 with faces that come from the fluorite cube's {100}, 6 layers of cations thick, at its crystal's own lattice, with 2 × (O replaced by NH) on each face of the cell. What changes is the phase and its face.", "A free film of polar orthorhombic (Pca2₁) ZrO2 with (010) faces, 6 layers of cations thick, at its crystal's own lattice, with n × (O replaced by NH) on each face of the cell. What changes is the number n."], "method": "Plane-wave PAW DFT in VASP 6.6.1, with static nuclei and a 600 eV cutoff, on a neutral periodic film of Zr12O20N4H4 with 14 Å of vacuum and a dipole correction. It was cut from the crystal's r²SCAN+rVV10 structure (indexed on a cell of 5.273, 5.062 and 5.085 Å at 90.0°, 90.0° and 90.0°), with a face of 5.085 × 5.273 Å at 90.0°. Energies are on a 2×2 k-mesh that is shifted off Γ. Levels are on a 2×2 one with Γ, which can miss a band's edge, and so are HSE06's energies, as differences from r²SCAN+rVV10's. One-shot HSE06 is HSE06's energy and levels on r²SCAN+rVV10's orbitals, without self-consistency. There is no vibrational energy, substrate or electrode. The learned potential PET-MAD, with an electrostatic term of ours, relaxed 648 arrangements of a face on 1 cut of the crystal, with the inside held, and then 48 whole films. It also relaxed 11 starts made from the forms that like films take at another thickness or strain, in a smaller cell or in a like compound. With steps from PET-MAD, r²SCAN+rVV10 relaxed 4 structures, and this is the lowest that keeps the phase. The others ended +0.07, +0.11 and +0.20 eV from it. No larger cell was searched, and no other phase unless this film or a like one fell into it. Every atom was free, with no symmetry. The other functionals' values are single points on that structure and on its crystal's. By our own marks, a film keeps its phase if at most a twentieth of its middle layers' bonds break, as few are new, and as vectors they lie within 0.35 Å of the crystal's on average. A bond that moves by over 1.2 Å counts as broken.", "known_errors": ["We have no measured energy for this sort of ending.", "The crystals' ionisation energies in HSE06, one-shot or self-consistent, against 9 from photoemission on oxides and GaN: 7% off on average (our mark is 10%), and 3 are too large in size; the changes between them are 71% off (mark 50%), and 24 of 27 go the right way. This missed our marks.", "A search with twice the effort, from another seed, found a lower form, by over 0.02 J/m², in 3 of 34 films with an ending or moved ions that keep their phase. The largest gain was 0.09 J/m², or 8% of their mean surface energy.", "The records give the forms so found, but a film with no such start may have missed as much.", "With hydrogen on the faces, the levels depend on which of several nearly tied arrangements is lowest. In 33 of our first 94 watered films with several forms, those within 0.1 eV of each other differed by over 0.5 eV in the vacuum's step, and by up to 1.9 eV, or 30% of an ionisation energy.", "In PBEsol, Quantum ESPRESSO's energies for each area differ from VASP's by 1.1% on average, in 82 of our bare films.", "On average over the 319 of our bare ZrO2 films that had both, one-shot HSE06 differs from self-consistent HSE06 by 0.2% in the energy for each area, +0.05 eV (+0.6%) in the ionisation energy and +0.12 eV (+2.4%) in the gap."], "doubts": ["Some of these results are doubtful; see the notes after them."], "thickness_at_the_crystal's_density_nm": 1.52, "r²SCAN+rVV10_phase": "Of the 40 bonds that its middle has as cut, it has broken 0, and it has made 0 new. As vectors they lie 0.08 Å from the crystal's. The coordination there is 6.8. So it keeps its phase.", "energies": {"about": "The film's energy over that of its crystal and the gases, for the area of its two faces, so it's their mean. The cell takes up 4 NH3 and gives off 4 H2O, as free molecules at 0 K.", "surface_energy_J_per_m2": {"r²SCAN+rVV10": 3.193, "r²SCAN": 2.998, "PBEsol": 2.663, "LDA": 2.854, "one-shot HSE06": 2.75, "HSE06": 2.749, "spread_as_percent_of_the_main_value": 17}, "the_compound's_usual_phase": "monoclinic (P2₁/c)", "the_film's_energy_over_that_phase's_crystal_and_the_gases_meV_per_cation": {"r²SCAN+rVV10": 925.5, "r²SCAN": 886.2, "PBEsol": 795.1, "LDA": 836.1, "one-shot HSE06": 829.5, "HSE06": 829.3}, "its_own_crystal's_part_of_that_meV_per_cation": {"r²SCAN+rVV10": 34.8, "r²SCAN": 50.0, "PBEsol": 52.3, "LDA": 40.1, "one-shot HSE06": 62.4, "HSE06": 62.7}, "coverage": "7.46 × (O replaced by NH) per nm²", "energy_of_the_change_from_the_bare_film_eV": {"for": "each (O replaced by NH)", "r²SCAN+rVV10": 0.921, "r²SCAN": 0.95, "PBEsol": 0.798, "LDA": 0.774, "one-shot HSE06": 0.839, "HSE06": 0.839, "methods_agree_on_the_sign": "yes"}}, "r²SCAN+rVV10_stress": {"about": "The film's stress beyond its crystal's, as the mean of its two faces. It's positive where a face would shrink, and x is along the cell's first axis.", "surface_stress_N_per_m": {"xx": -5.41, "yy": -0.68, "xy": 0.0}}, "r²SCAN+rVV10_polarisation": {"cations'_mean_shift_against_the_anions_along_x_y_and_the_normal_A": {"in_the_crystal": [-0.289, 0.0, 0.0], "in_the_film's_middle": [-0.319, 0.0, 0.0]}, "about_that_shift": "The film's is the crystal's, plus the mean change in each middle cation's offset from the centre of the 8 anions that are its nearest in the unstrained crystal.", "that_shift_in_the_middle_along_the_crystal's_as_percent_of_it": 110}, "levels_eV": {"the_top's_vacuum_over_the_bottom's": {"r²SCAN+rVV10": 0.0, "r²SCAN": 0.0, "PBEsol": 0.0, "LDA": 0.0, "HSE06": 0.0}, "about_the_edges": "Against the vacuum beside each face. The film's own edges are its last filled and first empty levels, wherever in the film they lie. The crystal's edges are those of the bulk, placed by the mean potential at the middle layers' cations, so they leave out surface states and confinement.", "the_film's_own_edges": {"r²SCAN+rVV10": {"top": {"ionisation_energy": 5.61, "electron_affinity": 1.94}, "bottom": {"ionisation_energy": 5.61, "electron_affinity": 1.94}, "gap": 3.67}, "one-shot HSE06": {"top": {"ionisation_energy": 6.25, "electron_affinity": 1.58}, "bottom": {"ionisation_energy": 6.25, "electron_affinity": 1.58}, "gap": 4.66}, "HSE06": {"top": {"ionisation_energy": 6.21, "electron_affinity": 1.6}, "bottom": {"ionisation_energy": 6.21, "electron_affinity": 1.61}, "gap": 4.6}}, "the_crystal's_edges": {"r²SCAN+rVV10": {"top": {"ionisation_energy": 6.19, "electron_affinity": 1.81}, "bottom": {"ionisation_energy": 6.19, "electron_affinity": 1.81}, "gap": 4.38}, "one-shot HSE06": {"top": {"ionisation_energy": 6.94, "electron_affinity": 1.33}, "bottom": {"ionisation_energy": 6.94, "electron_affinity": 1.33}, "gap": 5.61}, "HSE06": {"top": {"ionisation_energy": 6.88, "electron_affinity": 1.37}, "bottom": {"ionisation_energy": 6.88, "electron_affinity": 1.37}, "gap": 5.51}}, "change_in_the_crystal's_ionisation_energy_from_the_bare_film_as_the_faces'_mean": {"r²SCAN+rVV10": -1.46, "one-shot HSE06": -1.46, "HSE06": -1.53, "methods_agree_on_the_sign": "yes"}}, "r²SCAN+rVV10_structure": {"about": "Coordinations are Hoppe's effective ones, with their weighted bond lengths. An anion's charge is Bader's, with its hydrogens'. A face's anions are those down to 1.2 Å under its outer layer of cations.", "space_group_within_0.05_A": "P2_1", "its_cut_leaves_two_like_faces": true, "the_crystal": {"coordination": 6.8, "bond_A": 2.148, "bader_charge_e": 2.68, "anions": ["4 O on 3 cations at 2.12 Å, -1.33 e", "4 O on 4 cations at 2.19 Å, -1.35 e"]}, "layers_of_cations_from_the_top": {"coordination": [5.6, 6.6, 6.8, 6.8, 6.6, 5.6], "bond_A": [2.112, 2.156, 2.152, 2.152, 2.156, 2.112], "bader_charge_e": [2.51, 2.63, 2.68, 2.68, 2.63, 2.52]}, "spacings_between_them_A": [2.196, 2.702, 2.337, 2.701, 2.197], "their_changes_from_the_crystal's_percent": [-6.9, -0.1, -0.9, -0.1, -6.9], "each_face's_anions_and_any_foreign_ones_inside": {"top": ["1 NH2 on 2 cations at 2.29 Å, -0.62 e", "1 O on 2 cations at 2.01 Å, -1.28 e", "2 O on 4 cations at 2.22 Å, -1.38 e"], "bottom": ["1 NH2 on 2 cations at 2.29 Å, -0.62 e", "1 O on 2 cations at 2.01 Å, -1.28 e", "2 O on 4 cations at 2.22 Å, -1.38 e"], "inside": ["2 N on 4 cations at 2.11 Å, -1.64 e"]}, "cell_A": [[5.085, 0.0, 0.0], [0.0, 5.273, 0.0], [0.0, 0.0, 30.6]], "fractional_positions": {"H": "0.0955 0.7986 0.7708; 0.8070 0.6559 0.7670; 0.3064 0.3493 0.2334; 0.5947 0.2065 0.2292", "N": "0.9616 0.7247 0.7498; 0.9839 0.7549 0.6584; 0.4841 0.2484 0.3418; 0.4615 0.2800 0.2504", "O": "0.4575 0.7863 0.7360; 0.9901 0.2446 0.6771; 0.4904 0.2683 0.6744; 0.4848 0.7523 0.6532; 0.6184 0.1257 0.5961; 0.1147 0.3746 0.5957; 0.1186 0.8754 0.5693; 0.6187 0.6252 0.5688; 0.9913 0.2389 0.5073; 0.4915 0.2637 0.5071; 0.9915 0.7391 0.4930; 0.4913 0.7639 0.4929; 0.1187 0.3776 0.4313; 0.6186 0.1276 0.4308; 0.6149 0.6285 0.4044; 0.1184 0.8773 0.4041; 0.9850 0.2508 0.3469; 0.9908 0.7349 0.3258; 0.4904 0.7589 0.3231; 0.9574 0.2169 0.2642", "Zr": "0.2336 0.5599 0.6985; 0.7289 0.9520 0.6981; 0.2304 0.0385 0.6269; 0.7428 0.4698 0.6262; 0.7411 0.9688 0.5385; 0.2424 0.5351 0.5380; 0.7424 0.4677 0.4621; 0.2411 0.0338 0.4616; 0.2430 0.5331 0.3740; 0.7305 0.9649 0.3733; 0.2291 0.0512 0.3020; 0.7338 0.4435 0.3016"}}, "notes_on_the_results": {"doubts": ["The bare film that its change counts from is only metastable, 0.37 J/m² over one that has left the phase, in r²SCAN+rVV10."]}, "run_times": ["a crystal's r²SCAN+rVV10 relaxation in VASP, with steps from PET-MAD, 2 runs (12 atoms): 274 to 1,361 s each on 16 vCPUs (AMD EPYC).", "a search of the faces with the learned potential PET-MAD, 5 runs (36 to 40 atoms): 162 to 364 s each on 16 vCPUs (AMD EPYC, Intel Xeon).", "a film's r²SCAN+rVV10 relaxation in VASP, with steps from PET-MAD, 9 runs (36 to 40 atoms): 322 to 1,279 s each on 16 vCPUs (AMD EPYC, Intel Xeon).", "relaxations with the learned potential PET-MAD, 10 runs (36 to 40 atoms): 21 to 85 s each on 8 vCPUs (AMD EPYC, Intel Xeon).", "a film's single points in VASP, in r²SCAN+rVV10, r²SCAN, PBEsol and the LDA, with Bader's charges by critic2, 2 runs (36 to 40 atoms): 562 to 665 s each on 16 vCPUs (AMD EPYC).", "a film's one-shot HSE06 single point in VASP, after one in r²SCAN+rVV10, 2 runs (36 to 40 atoms): 342 to 506 s each on 16 vCPUs (AMD EPYC, Intel Xeon).", "a film's HSE06 single point in VASP, after one in r²SCAN+rVV10, 2 runs (36 to 40 atoms): 1,712 to 2,719 s each on 32 vCPUs (AMD EPYC).", "a crystal's single points in VASP, in r²SCAN+rVV10, r²SCAN, PBEsol and the LDA, with Bader's charges by critic2 (12 atoms): 230 s on 8 vCPUs (AMD EPYC).", "a crystal's one-shot HSE06 single point in VASP, after one in r²SCAN+rVV10, 3 runs (12 atoms): 86 to 197 s each on 8 vCPUs (AMD EPYC).", "a crystal's HSE06 single point in VASP, after one in r²SCAN+rVV10 (12 atoms): 710 s on 16 vCPUs (Intel Xeon).", "a crystal's single points in VASP, in r²SCAN+rVV10, r²SCAN, PBEsol and the LDA, with Bader's charges by critic2, 2 runs (12 atoms): 179 to 240 s each on 16 vCPUs (AMD EPYC).", "a crystal's HSE06 single point in VASP, after one in r²SCAN+rVV10, 2 runs (12 atoms): 1,148 to 1,197 s each on 32 vCPUs (AMD EPYC).", "a molecule's r²SCAN+rVV10 relaxation in VASP, and its single points in the other functionals, 2 runs (3 to 4 atoms): 344 to 457 s each on 16 vCPUs (AMD EPYC, Intel Xeon)."]}